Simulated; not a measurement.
{"formula": "Rb2Sb4S7", "space_group": "P-1", "property": "orbital make-up of the electronic states", "method": {"name": "r²SCAN+rVV10, with Löwdin's projections of the states", "program": "our DFT code", "known_error": "In our tests on 61 crystals, our DFT code and VASP agreed within 0.05 eV on a centre and 1 point on a share nine times in ten, but another choice of orbitals often changes a share by 10 to 60% of itself, and typically moves a centre by 0.1 eV, or by 0.3 for an early metal's d and 0.7 for a metal's p."}, "notes": ["Our DFT code projects the states on free atoms' orbitals, made orthogonal by Löwdin's method, and our own script averages over energy, so counts and shares are approximate.", "A shell's centre is the mean energy of the middle 80% of its filled states, over all its element's atoms, and its marks are the means around their 10% and 90% points. Its count includes its share of the bonds, so a formally empty shell has one too.", "Energies are from the valence-band top, and states are counted down to −17 eV. A shell may have gaps between its marks, so its centre is a mean and needn't be a level. Weight in a distant band can pull a mark far out, and the centre too.", "The shares of the highest filled and the lowest empty state are means over any states that are degenerate with them. Those within 0.3 eV can differ, since a flatter band nearby can outweigh that state.", "The rest of the states lies in shells that aren't named, such as most elements' outer s, or in no orbital, as between the atoms. Most metals' empty p shells aren't projected on, so their neighbours' counts and shares take in part of that weight.", "These states are calculated without spin–orbit coupling, which would split Rb 4p and Sb 5p.", "The remaining notes are on the crystal's structure and ground state.", "The gap in r²SCAN+rVV10 is typically 20 to 30% too narrow, by our tests."], "caution": "The crystal's structure or ground state is in some doubt; see the notes after the results.", "structure": {"cell": {"a": 7.879, "b": 9.524, "c": 11.21, "alpha": 83.46, "beta": 84.52, "gamma": 70.67}, "sites": [["Rb", "2i", 0.1183, 0.216, 0.4504], ["Rb", "2i", 0.2333, 0.7986, 0.8772], ["Sb", "2i", -0.014, 0.3047, 0.7675], ["Sb", "2i", 0.2392, 0.3417, 0.0379], ["Sb", "2i", 0.3553, 0.9157, 0.1713], ["Sb", "2i", 0.4607, 0.4752, 0.662], ["S", "2i", 0.0366, 0.5552, 0.8379], ["S", "2i", 0.0682, 0.9473, 0.2857], ["S", "2i", 0.1372, 0.1546, 0.9482], ["S", "2i", 0.2741, 0.5248, 0.4674], ["S", "2i", 0.3215, 0.6042, 0.1445], ["S", "2i", 0.3879, 0.1554, 0.2121], ["S", "2i", 0.453, 0.2177, 0.6617]], "relaxed_in": "r²SCAN+rVV10", "starting_structure": "a calculated one from the Materials Project"}, "values": {"filled_shells": {"Rb 4p": {"electrons_per_atom": 6.0, "centre_eV": -10.25, "lower_mark_eV": -10.4, "upper_mark_eV": -10.0}, "Sb 5s": {"electrons_per_atom": 1.8, "centre_eV": -8.04, "lower_mark_eV": -13.4, "upper_mark_eV": -1.1}, "Sb 5p": {"electrons_per_atom": 2.5, "centre_eV": null, "lower_mark_eV": null, "upper_mark_eV": -1.1}, "S 3p": {"electrons_per_atom": 4.7, "centre_eV": -2.07, "lower_mark_eV": -5.3, "upper_mark_eV": -0.4}}, "shares_within_0.3_eV_of_the_valence_band_top_percent": {"S 3p": 75, "Sb 5s": 12, "Sb 5p": 10, "the rest": 3}, "shares_within_0.3_eV_of_the_conduction_band_bottom_percent": {"Sb 5p": 50, "S 3p": 27, "Sb 5s": 6, "the rest": 17}, "shares_of_the_highest_filled_state_percent": {"S 3p": 76, "Sb 5s": 11, "Sb 5p": 11, "the rest": 2}, "shares_of_the_lowest_empty_state_percent": {"Sb 5p": 50, "S 3p": 27, "Sb 5s": 6, "the rest": 17}}, "ground_state": {"method": "r²SCAN+rVV10", "program": "our DFT code", "energy_above_hull_meV_per_atom": 14, "magnetic_order": "none"}, "notes_on_the_results": {"notes": ["Part of Sb 5p lies far down, among the s bands, which pull its lower mark down to −11.9 eV, and can pull its centre too, which comes out at −3.98 eV, so neither is given as a value.", "The highest energy at which Rb 4p holds most of the states is −9.96 eV, and the next band begins 0.90 eV above that.", "The remaining notes are on the crystal's structure and ground state.", "The crystal lies 14 meV per atom above another structure of this formula, one built by analogy with a form of K₂Sb₄S₇, in space group C2/c."]}, "run_times": {"this_property": ["Our DFT code, r²SCAN+rVV10 single point with density of states (26 atoms, 36 k-points, 280-point k-mesh for the density of states): 5.1 min on 16 vCPUs (AMD EPYC)."]}}